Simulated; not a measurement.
{"material": "amorphous SiO₂/largely crystalline HfO₂ with an oxide layer of 50% Sn and 50% Ti, at 10.9×10¹⁴ cations/cm²", "family": "thinner and thicker dipole layers between amorphous silica and largely crystalline hafnia", "design": {"dopant": "Ti", "codopant": "Sn", "share": 50, "cations": 12}, "added_cations_1e14_per_cm2": {"Sn": 5.44, "Ti": 5.44}, "method": "Learned potentials made this structure. NEP89 quenched the two films, and PET-MAD relaxed them, and then, with every mass set to 25 u, melted the middle of the stack at 5000 K, held it at 3200 K for 4.5 ps, cooled it to 1400 K in 9 ps and then to 100 K, and relaxed it. r²SCAN at 500 eV (PAW, Γ point, dipole correction) then relaxed it for up to 12 steps, towards 0.12 eV/Å. Atoms tagged 0 stayed where the potentials put them, and those tagged 2 moved as one body. The undoped stacks' and crystalline oxides' values were calculated beforehand in the DFT code, with the same PAW files. A threshold shift is the vacuum step of a blank, which is the same stack with a layer of HfO₂, less this stack's. The blank's layer has as many cations as this one. What HSE06 adds to the blank is taken from a blank with eight. No cell was tested for whether bonds still join the silica to the hafnia.", "check_against_measurements": "At this dose the method failed its check. With La, Al and Y, mean shifts from the blank were 0.37 V off, where predicting no shift gives 0.29, though the three came out in the measured order. From the stack with no layer, which wasn't the check's zero, they were 0.20 V off. The measured values were interpolated or scaled from other doses, and the other elements and quantities are unchecked at this one. No measured shift was compared for Sn. Measured with Ti alone, in other stacks: about +0.25 V for 1 nm of its oxide (Maeng et al., Applied Physics Letters 96, 082905, 2010).", "limits": "There is no silicon channel, gate metal or fixed charge, and the layer was put at the interface by hand. The potentials have no explicit long-range electrostatics. PET-MAD's energies favour large dipoles more than r²SCAN's do, so it probably exaggerates differences between layers. The slab's free faces can set its gap. The melt's height is fixed by an assumed volume for each oxide, which the added thickness mostly repeats.", "note": "This is one small glass. Its step scatters from glass to glass by 0.6 to 1.2 V, depending on the layer, so only the mean of many is a prediction. A state's shares are as the DFT code divides it among the atoms, and another division would give other shares.", "zero_of_the_shifts": "The blank only adds HfO₂ to HfO₂, which should shift nothing, yet its vacuum step lies 0.41 ± 0.05 V from that of the stack with no layer, for an unknown cause. So the zero of these shifts is unsure by about that much, and those from the blank were mostly more negative than the measured ones. This layer's mean shift is negative from the blank and positive from the stack with no layer, so the calculation doesn't show which way it moves a threshold.", "threshold_shift_of_all_cells_V": {"mean": -0.137, "standard_error": 0.065, "cells": 120, "mean_from_the_stack_with_no_layer": 0.294}, "r2SCAN": {"vacuum_step_hafnia_less_silica_eV": -2.051, "slab_gap_eV": 2.841, "highest_filled_state_shares": {"O": 0.94, "Si": 0.01, "Hf": 0.02, "Sn": 0.01, "Ti": 0.02}, "lowest_empty_state_shares": {"O": 0.22, "Si": 0.0, "Hf": 0.03, "Sn": 0.03, "Ti": 0.72}, "threshold_shift_V": 0.135, "largest_force_left_eV_per_angstrom": 0.111, "dopants": {"Sn": {"effective_coordination_number": 5.09, "oxygen_bond_angstrom": 2.035, "share_of_its_oxygens_on_Si": 0.36, "share_of_its_oxygens_on_Hf": 0.5}, "Ti": {"effective_coordination_number": 4.91, "oxygen_bond_angstrom": 1.922, "share_of_its_oxygens_on_Si": 0.07, "share_of_its_oxygens_on_Hf": 0.74}}, "Si_O_Si_bridges": 42, "oxygens_on_one_Si": 12, "O_O_bonds": 0}, "structure_from_the_learned_potentials": {"cell_angstrom": [10.5, 10.5, 31.0], "elements": "O Si Si Si O O O Si O O O Si Si O Si O Si Si Si O Si O O Si O O O Si Si O O O O O Si O O Si O O Si O O O O Si O O Si O O O O Si O Si O O O Si Si O O Si O O O O O O O O O O O O O O O Hf O O O Hf O O O Hf O O Hf O Hf O O O O Hf O O O Hf O O Hf O O Hf Hf Hf O O O Hf O Hf O O O O O Hf Hf Hf Hf O O O Hf Hf O O Hf O O O Hf Hf Hf O Hf O O O O O O O Sn O Sn O Ti O Sn O Ti Sn O Sn O O O O O Ti O O O O O Ti Ti O Sn O O Ti O O", "tags": "001111000001101110010001101001100011101001111100110101001111100011011110122121111112121212212111211222211221211221212212121221111222122211212221111111111111111111111111111111111111", "positions_angstrom": [[3.377, 3.662, 6.17], [4.443, 4.417, 7.154], [7.036, 6.43, 9.375], [2.209, 1.099, 15.811], [6.777, 3.365, 14.875], [2.059, 6.57, 12.248], [4.053, 10.207, 8.619], [3.452, 9.07, 7.616], [10.32, 10.194, 5.984], [0.429, 7.787, 7.267], [9.6, 4.135, 7.482], [0.813, 10.492, 13.229], [4.266, 9.803, 10.277], [0.727, 4.237, 5.527], [5.848, 1.7, 11.64], [9.483, 2.464, 11.927], [0.956, 7.708, 11.791], [1.226, 7.245, 8.616], [0.24, 4.218, 8.6], [5.15, 2.185, 13.016], [5.361, 7.169, 7.099], [0.87, 9.965, 8.439], [9.397, 2.346, 5.493], [8.564, 6.694, 11.753], [0.936, 1.419, 10.021], [4.699, 8.564, 6.712], [8.705, 5.049, 11.849], [9.644, 3.925, 5.895], [10.428, 0.563, 9.114], [1.281, 9.026, 12.706], [9.202, 0.316, 10.179], [4.219, 6.012, 7.032], [7.773, 5.666, 8.126], [6.551, 6.678, 6.107], [2.186, 1.164, 10.979], [6.12, 5.738, 10.522], [10.089, 3.851, 9.966], [0.819, 9.331, 6.939], [5.253, 0.411, 10.882], [2.749, 7.837, 8.454], [1.814, 3.294, 6.373], [8.305, 7.087, 10.172], [1.633, 1.216, 12.511], [2.777, 10.185, 10.812], [9.636, 3.051, 14.604], [2.307, 4.974, 12.214], [6.019, 4.172, 6.762], [0.948, 5.666, 8.712], [8.927, 0.97, 11.688], [7.361, 1.171, 11.926], [9.992, 1.498, 7.861], [9.73, 0.105, 12.821], [1.41, 1.772, 5.963], [4.177, 3.554, 10.224], [2.364, 9.515, 6.488], [7.235, 5.285, 6.617], [5.283, 5.054, 13.07], [5.652, 2.996, 10.627], [0.894, 7.787, 10.159], [9.807, 3.951, 11.524], [8.317, 3.874, 15.163], [4.112, 3.984, 8.679], [5.928, 7.349, 8.626], [10.37, 1.303, 6.279], [8.637, 5.418, 14.715], [3.203, 2.324, 10.615], [1.483, 3.366, 7.971], [7.364, 7.285, 12.62], [4.674, 8.346, 10.826], [0.737, 4.334, 12.271], [3.383, 4.769, 11.03], [8.346, 4.826, 5.5], [4.788, 4.995, 18.392], [3.365, 5.37, 23.689], [10.364, 0.118, 23.686], [6.903, 1.346, 19.908], [6.864, 7.897, 23.499], [7.174, 4.067, 19.418], [4.626, 9.483, 15.879], [3.323, 8.011, 21.394], [5.066, 6.767, 21.867], [1.586, 1.544, 21.828], [5.07, 4.059, 21.165], [10.365, 3.896, 25.075], [6.695, 6.536, 20.051], [8.613, 2.602, 25.446], [2.719, 3.858, 19.567], [1.614, 1.232, 23.969], [6.779, 9.375, 19.739], [5.114, 7.854, 25.455], [3.365, 3.894, 25.072], [8.618, 9.256, 21.511], [5.116, 1.231, 23.969], [3.338, 1.343, 19.985], [1.648, 9.316, 21.733], [8.544, 4.023, 21.548], [3.363, 2.643, 23.486], [8.644, 0.095, 20.037], [5.124, 1.593, 21.812], [1.618, 5.042, 25.506], [3.364, 0.116, 23.683], [8.614, 6.488, 23.986], [1.614, 2.602, 25.44], [5.266, 8.01, 17.864], [3.272, 3.956, 17.434], [8.615, 10.298, 25.503], [10.365, 5.372, 23.694], [6.815, 8.075, 21.376], [10.363, 9.151, 25.082], [5.206, 7.491, 15.661], [1.46, 8.202, 17.863], [5.114, 2.6, 25.441], [10.357, 2.647, 23.488], [6.897, 2.829, 21.273], [5.115, 5.041, 25.505], [10.439, 8.098, 21.439], [10.355, 7.898, 23.5], [8.612, 7.855, 25.461], [5.095, 2.627, 17.454], [6.863, 2.645, 23.487], [7.043, 0.354, 16.734], [8.614, 1.235, 23.972], [10.299, 2.882, 21.357], [5.117, 6.483, 23.983], [6.866, 3.894, 25.074], [5.056, 9.25, 21.584], [6.409, 5.832, 16.387], [4.855, 7.569, 13.779], [3.444, 8.999, 17.636], [3.364, 9.15, 25.078], [6.866, 5.37, 23.691], [1.616, 10.297, 25.5], [1.617, 0.212, 20.264], [5.113, 10.297, 25.501], [1.612, 7.855, 25.453], [8.616, 5.043, 25.507], [3.309, 2.866, 21.321], [5.117, 0.218, 20.183], [6.865, 9.149, 25.081], [8.616, 1.507, 21.798], [1.615, 6.484, 23.983], [6.865, 0.117, 23.686], [3.362, 7.895, 23.498], [8.681, 6.755, 21.719], [1.595, 4.102, 21.687], [2.756, 4.068, 13.515], [1.581, 6.724, 21.837], [3.692, 1.485, 15.212], [0.975, 3.795, 14.538], [0.127, 6.89, 19.813], [5.208, 0.899, 16.346], [8.711, 6.565, 18.287], [4.985, 3.729, 14.091], [8.333, 3.901, 16.825], [8.61, 5.471, 20.021], [0.033, 9.419, 19.797], [10.13, 8.065, 18.316], [8.324, 6.583, 16.262], [8.697, 9.363, 18.219], [6.452, 4.118, 17.483], [10.365, 1.41, 19.903], [10.155, 7.455, 16.468], [3.217, 7.361, 16.255], [1.686, 2.678, 16.122], [4.117, 4.395, 15.735], [1.571, 5.279, 20.214], [1.826, 5.37, 17.727], [4.972, 10.474, 18.178], [3.207, 9.312, 19.725], [10.396, 4.391, 19.875], [7.201, 8.239, 16.092], [1.514, 6.687, 16.508], [6.772, 9.276, 17.671], [1.08, 5.638, 15.111], [5.49, 6.916, 12.048], [9.981, 7.264, 12.262], [1.187, 0.306, 14.799], [5.061, 5.627, 20.142], [2.391, 0.283, 17.192], [3.334, 6.432, 20.055]]}, "structure_after_r2SCAN": {"cell_angstrom": [10.5, 10.5, 31.0], "elements": "O Si Si Si O O O Si O O O Si Si O Si O Si Si Si O Si O O Si O O O Si Si O O O O O Si O O Si O O Si O O O O Si O O Si O O O O Si O Si O O O Si Si O O Si O O O O O O O O O O O O O O O Hf O O O Hf O O O Hf O O Hf O Hf O O O O Hf O O O Hf O O Hf O O Hf Hf Hf O O O Hf O Hf O O O O O Hf Hf Hf Hf O O O Hf Hf O O Hf O O O Hf Hf Hf O Hf O O O O O O O Sn O Sn O Ti O Sn O Ti Sn O Sn O O O O O Ti O O O O O Ti Ti O Sn O O Ti O O", "tags": "001111000001101110010001101001100011101001111100110101001111100011011110122121111112121212212111211222211221211221212212121221111222122211212221111111111111111111111111111111111111", "positions_angstrom": [[3.377, 3.662, 6.17], [4.443, 4.417, 7.154], [7.032, 6.426, 9.362], [2.078, 1.111, 15.763], [6.687, 3.326, 14.824], [2.006, 6.561, 12.218], [4.053, 10.207, 8.619], [3.452, 9.07, 7.616], [10.32, 10.194, 5.984], [0.429, 7.787, 7.267], [9.6, 4.135, 7.482], [0.747, 10.486, 13.201], [4.25, 9.803, 10.264], [0.727, 4.237, 5.527], [5.817, 1.685, 11.628], [9.435, 2.464, 11.904], [0.91, 7.706, 11.773], [1.226, 7.245, 8.616], [0.24, 4.218, 8.6], [5.088, 2.131, 13.004], [5.361, 7.169, 7.099], [0.87, 9.965, 8.439], [9.397, 2.346, 5.493], [8.524, 6.691, 11.751], [0.927, 1.429, 10.021], [4.699, 8.564, 6.712], [8.667, 5.047, 11.835], [9.644, 3.925, 5.895], [10.428, 0.563, 9.114], [1.239, 9.031, 12.675], [9.191, 0.316, 10.166], [4.219, 6.012, 7.032], [7.773, 5.666, 8.126], [6.551, 6.678, 6.107], [2.168, 1.175, 10.988], [6.108, 5.714, 10.489], [10.059, 3.853, 9.948], [0.819, 9.331, 6.939], [5.256, 0.402, 10.846], [2.749, 7.837, 8.454], [1.814, 3.294, 6.373], [8.276, 7.099, 10.177], [1.581, 1.22, 12.513], [2.775, 10.203, 10.823], [9.575, 2.99, 14.57], [2.271, 4.971, 12.175], [6.019, 4.172, 6.762], [0.948, 5.666, 8.712], [8.886, 0.968, 11.663], [7.326, 1.163, 11.933], [9.992, 1.498, 7.861], [9.674, 0.095, 12.792], [1.41, 1.772, 5.963], [4.161, 3.56, 10.22], [2.364, 9.515, 6.488], [7.235, 5.285, 6.617], [5.259, 5.005, 12.969], [5.629, 2.994, 10.637], [0.858, 7.796, 10.146], [9.758, 3.947, 11.493], [8.246, 3.795, 15.12], [4.112, 3.984, 8.679], [5.928, 7.349, 8.626], [10.37, 1.303, 6.279], [8.565, 5.336, 14.662], [3.183, 2.343, 10.643], [1.483, 3.366, 7.971], [7.308, 7.256, 12.62], [4.65, 8.344, 10.804], [0.694, 4.318, 12.242], [3.356, 4.79, 10.994], [8.346, 4.826, 5.5], [4.672, 5.006, 18.242], [3.196, 5.44, 23.508], [10.194, 0.189, 23.505], [6.745, 1.388, 19.73], [6.694, 7.967, 23.318], [7.049, 4.077, 19.269], [4.51, 9.455, 15.753], [3.164, 8.065, 21.217], [4.896, 6.825, 21.688], [1.424, 1.603, 21.633], [4.921, 4.112, 20.995], [10.195, 3.966, 24.893], [6.546, 6.558, 19.902], [8.444, 2.672, 25.265], [2.588, 3.915, 19.416], [1.445, 1.302, 23.787], [6.62, 9.411, 19.572], [4.944, 7.924, 25.273], [3.196, 3.964, 24.89], [8.462, 9.317, 21.323], [4.947, 1.301, 23.787], [3.195, 1.388, 19.812], [1.489, 9.382, 21.543], [8.386, 4.081, 21.398], [3.194, 2.713, 23.304], [8.49, 0.145, 19.846], [4.967, 1.649, 21.634], [1.449, 5.112, 25.324], [3.195, 0.186, 23.502], [8.445, 6.558, 23.805], [1.444, 2.672, 25.258], [5.124, 8.001, 17.752], [3.145, 3.996, 17.281], [8.445, 10.369, 25.321], [10.196, 5.442, 23.512], [6.653, 8.125, 21.198], [10.194, 9.221, 24.9], [5.057, 7.416, 15.567], [1.312, 8.237, 17.693], [4.945, 2.671, 25.259], [10.188, 2.717, 23.306], [6.745, 2.875, 21.092], [4.946, 5.111, 25.323], [10.282, 8.169, 21.257], [10.186, 7.968, 23.318], [8.442, 7.926, 25.28], [4.95, 2.616, 17.294], [6.694, 2.715, 23.305], [6.919, 0.352, 16.57], [8.444, 1.305, 23.79], [10.143, 2.929, 21.177], [4.947, 6.553, 23.801], [6.696, 3.964, 24.893], [4.902, 9.306, 21.423], [6.317, 5.807, 16.281], [4.708, 7.473, 13.689], [3.3, 9.002, 17.498], [3.195, 9.22, 24.896], [6.697, 5.44, 23.51], [1.446, 10.367, 25.318], [1.463, 0.268, 20.06], [4.944, 10.367, 25.319], [1.442, 7.925, 25.272], [8.447, 5.113, 25.325], [3.158, 2.908, 21.146], [4.966, 0.259, 20.014], [6.695, 9.219, 24.899], [8.458, 1.563, 21.611], [1.445, 6.554, 23.801], [6.696, 0.187, 23.505], [3.193, 7.965, 23.316], [8.529, 6.815, 21.541], [1.447, 4.162, 21.525], [2.717, 4.044, 13.453], [1.421, 6.784, 21.662], [3.539, 1.454, 15.106], [0.891, 3.762, 14.42], [-0.02, 6.948, 19.646], [5.087, 0.885, 16.181], [8.589, 6.57, 18.126], [4.914, 3.719, 14.014], [8.222, 3.792, 16.771], [8.452, 5.51, 19.866], [-0.124, 9.479, 19.603], [9.992, 8.095, 18.149], [8.198, 6.593, 16.109], [8.529, 9.347, 18.058], [6.328, 4.077, 17.34], [10.204, 1.465, 19.723], [10.011, 7.47, 16.299], [3.077, 7.361, 16.137], [1.597, 2.706, 16.049], [4.039, 4.474, 15.628], [1.423, 5.327, 20.059], [1.689, 5.396, 17.581], [4.833, 10.485, 18.011], [3.069, 9.346, 19.562], [10.239, 4.446, 19.723], [7.036, 8.218, 15.942], [1.367, 6.697, 16.357], [6.61, 9.273, 17.508], [0.968, 5.61, 14.977], [5.451, 6.896, 11.983], [9.937, 7.269, 12.258], [1.056, 0.298, 14.78], [4.895, 5.668, 19.972], [2.251, 0.317, 17.152], [3.174, 6.486, 19.879]]}, "run_times": ["melt and quench of 2 cells with the learned potential PET-MAD, 64 runs (180 atoms): 2,502 to 6,397 s each on 4 vCPUs (AMD EPYC, Intel Xeon).", "r²SCAN relaxation, 127 runs (180 atoms): 124 to 801 s each on 16 vCPUs (AMD EPYC, Intel Xeon).", "HSE06 single point, 4 runs (180 atoms): 538 to 1,555 s each on 16 vCPUs (AMD EPYC, Intel Xeon)."]}